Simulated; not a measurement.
{"series": "Core levels after adsorption of Hacac on α-Al₂O₃(1-102)", "what_changes": "how the surface is ended", "about": "These values are gathered from the members' own records, and the series may have further members that aren't given here. A pair of members is compared in the methods that have both. The methods disagree on it if two put it in opposite orders, each by more than any stated margin, and it's otherwise too close to tell if one is within that margin. Signs are counted likewise. A percentage is null where the mean size is within the margin. Agreement between methods doesn't show that they're right.", "quantities": [{"quantity": "O 1s binding energy from the clean face's vacuum level, in eV", "methods_and_checks": ["Plane-wave PAW DFT in VASP 6.6.1, as the difference of total energies with and without a core hole, corrected on a surface for the hole's periodic images. Each functional takes the same structure, which r²SCAN+rVV10 in our DFT code relaxed, mostly from a learned potential's proposal. Each element's binding energies are tied to one measured line, so the functionals' agreement on their size shows little, and it's their changes between members that test them. The runs have a frozen core, and on our test molecules r²SCAN's 2p shifts of Al, Si, P and S were on average 6 to 7% larger than all-electron PySCF's, by up to 0.6 eV, and some metals' were off by as large a share or more. A small shift whose initial- and final-state parts nearly cancel can be off by a larger one. A member with unlike atoms of an element gives the sort that its note names. Unless the quantity names an element, that atom can be of another element from one member to the next, as the one that binds comes first. Outside metals each face has its own zero, its vacuum level, so a change of binding energy between faces includes that of their potentials, and spectra wouldn't show it as it stands. Members can differ in their site and coverage, and their own records have the known errors."], "members": [{"member": "bare α-Al₂O₃(1-102)", "note": "1s of O in Hacac, bonded to C, and to Al of the surface", "r²SCAN": 538.28, "HSE06": 538.29, "PBEsol": 538.28}, {"member": "hydroxylated α-Al₂O₃(1-102), with 4.1 terminal OH and 4.1 bridging OH per nm²", "note": "1s of O in Hacac, bonded to C, and to Al of the surface", "r²SCAN": 537.26, "HSE06": 537.22, "PBEsol": 537.25}], "agreement": {"margin": 0.1, "all methods": {"on_each_member's_sign": {"agree": 2, "disagree": 0}, "on_each_pair's_order": {"agree": 1, "disagree": 0}}, "HSE06 against r²SCAN": {"on_each_member's_sign": {"agree": 2, "disagree": 0}, "on_each_pair's_order": {"agree": 1, "disagree": 0}, "mean_difference": -0.015, "mean_absolute_difference_as_percent_of_the_mean_size": 0.0, "mean_absolute_difference_in_changes_between_members_as_percent_of_their_mean_size": 4.9}, "PBEsol against r²SCAN": {"on_each_member's_sign": {"agree": 2, "disagree": 0}, "on_each_pair's_order": {"agree": 1, "disagree": 0}, "mean_difference": -0.005, "mean_absolute_difference_as_percent_of_the_mean_size": 0.0, "mean_absolute_difference_in_changes_between_members_as_percent_of_their_mean_size": 1.0}}}, {"quantity": "shift from free Hacac's O bonded to C, in eV", "methods_and_checks": ["Plane-wave PAW DFT in VASP 6.6.1, as the difference of total energies with and without a core hole, corrected on a surface for the hole's periodic images. Each functional takes the same structure, which r²SCAN+rVV10 in our DFT code relaxed, mostly from a learned potential's proposal. Each element's binding energies are tied to one measured line, so the functionals' agreement on their size shows little, and it's their changes between members that test them. The runs have a frozen core, and on our test molecules r²SCAN's 2p shifts of Al, Si, P and S were on average 6 to 7% larger than all-electron PySCF's, by up to 0.6 eV, and some metals' were off by as large a share or more. A small shift whose initial- and final-state parts nearly cancel can be off by a larger one. A member with unlike atoms of an element gives the sort that its note names. Unless the quantity names an element, that atom can be of another element from one member to the next, as the one that binds comes first. Outside metals each face has its own zero, its vacuum level, so a change of binding energy between faces includes that of their potentials, and spectra wouldn't show it as it stands. Members can differ in their site and coverage, and their own records have the known errors."], "members": [{"member": "bare α-Al₂O₃(1-102)", "note": "1s of O in Hacac, bonded to C, and to Al of the surface; counted from free Hacac's O bonded to C", "r²SCAN": 1.07, "HSE06": 1.1, "PBEsol": 0.95}, {"member": "hydroxylated α-Al₂O₃(1-102), with 4.1 terminal OH and 4.1 bridging OH per nm²", "note": "1s of O in Hacac, bonded to C, and to Al of the surface; counted from free Hacac's O bonded to C", "r²SCAN": 0.05, "HSE06": 0.03, "PBEsol": -0.08}], "agreement": {"margin": 0.1, "all methods": {"on_each_member's_sign": {"agree": 1, "disagree": 0, "too_close_to_tell": 1}, "on_each_pair's_order": {"agree": 1, "disagree": 0}}, "HSE06 against r²SCAN": {"on_each_member's_sign": {"agree": 1, "disagree": 0, "too_close_to_tell": 1}, "on_each_pair's_order": {"agree": 1, "disagree": 0}, "mean_difference": 0.005, "mean_absolute_difference_as_percent_of_the_mean_size": 4.5, "mean_absolute_difference_in_changes_between_members_as_percent_of_their_mean_size": 4.9}, "PBEsol against r²SCAN": {"on_each_member's_sign": {"agree": 1, "disagree": 0, "too_close_to_tell": 1}, "on_each_pair's_order": {"agree": 1, "disagree": 0}, "mean_difference": -0.125, "mean_absolute_difference_as_percent_of_the_mean_size": 22.3, "mean_absolute_difference_in_changes_between_members_as_percent_of_their_mean_size": 1.0}}}, {"quantity": "C 1s binding energy from the clean face's vacuum level, in eV", "methods_and_checks": ["Plane-wave PAW DFT in VASP 6.6.1, as the difference of total energies with and without a core hole, corrected on a surface for the hole's periodic images. Each functional takes the same structure, which r²SCAN+rVV10 in our DFT code relaxed, mostly from a learned potential's proposal. Each element's binding energies are tied to one measured line, so the functionals' agreement on their size shows little, and it's their changes between members that test them. The runs have a frozen core, and on our test molecules r²SCAN's 2p shifts of Al, Si, P and S were on average 6 to 7% larger than all-electron PySCF's, by up to 0.6 eV, and some metals' were off by as large a share or more. A small shift whose initial- and final-state parts nearly cancel can be off by a larger one. A member with unlike atoms of an element gives the sort that its note names. Unless the quantity names an element, that atom can be of another element from one member to the next, as the one that binds comes first. Outside metals each face has its own zero, its vacuum level, so a change of binding energy between faces includes that of their potentials, and spectra wouldn't show it as it stands. Members can differ in their site and coverage, and their own records have the known errors."], "members": [{"member": "bare α-Al₂O₃(1-102)", "note": "1s of C in Hacac, bonded to O and 2 C; its own record has a doubt. Its energy was slow to settle, probably as electrons drifted into a level that the hole pulls down, so every functional's value may include some or all of that transfer. Its values, but for PBEsol's, are from a second start, which stops sooner, with less transfer of electrons, and where a transfer is real the first may be the better.", "PBEsol": 293.09}, {"member": "hydroxylated α-Al₂O₃(1-102), with 4.1 terminal OH and 4.1 bridging OH per nm²", "note": "1s of C in Hacac, bonded to O and 2 C; its own record has a doubt. Its energy was slow to settle, probably as electrons drifted into a level that the hole pulls down, so every functional's value may include some or all of that transfer.", "HSE06": 292.81, "PBEsol": 292.36}]}, {"quantity": "shift from free Hacac's C bonded to O and 2 C, in eV", "methods_and_checks": ["Plane-wave PAW DFT in VASP 6.6.1, as the difference of total energies with and without a core hole, corrected on a surface for the hole's periodic images. Each functional takes the same structure, which r²SCAN+rVV10 in our DFT code relaxed, mostly from a learned potential's proposal. Each element's binding energies are tied to one measured line, so the functionals' agreement on their size shows little, and it's their changes between members that test them. The runs have a frozen core, and on our test molecules r²SCAN's 2p shifts of Al, Si, P and S were on average 6 to 7% larger than all-electron PySCF's, by up to 0.6 eV, and some metals' were off by as large a share or more. A small shift whose initial- and final-state parts nearly cancel can be off by a larger one. A member with unlike atoms of an element gives the sort that its note names. Unless the quantity names an element, that atom can be of another element from one member to the next, as the one that binds comes first. Outside metals each face has its own zero, its vacuum level, so a change of binding energy between faces includes that of their potentials, and spectra wouldn't show it as it stands. Members can differ in their site and coverage, and their own records have the known errors."], "members": [{"member": "bare α-Al₂O₃(1-102)", "note": "1s of C in Hacac, bonded to O and 2 C; counted from free Hacac's C bonded to O and 2 C (the mean of 2 such atoms, at 292.87 eV in r²SCAN); its own record has a doubt. Its energy was slow to settle, probably as electrons drifted into a level that the hole pulls down, so every functional's value may include some or all of that transfer. Its values, but for PBEsol's, are from a second start, which stops sooner, with less transfer of electrons, and where a transfer is real the first may be the better.", "PBEsol": 0.23}, {"member": "hydroxylated α-Al₂O₃(1-102), with 4.1 terminal OH and 4.1 bridging OH per nm²", "note": "1s of C in Hacac, bonded to O and 2 C; counted from free Hacac's C bonded to O and 2 C (the mean of 2 such atoms, at 292.87 eV in r²SCAN); its own record has a doubt. Its energy was slow to settle, probably as electrons drifted into a level that the hole pulls down, so every functional's value may include some or all of that transfer.", "HSE06": -0.24, "PBEsol": -0.5}]}, {"quantity": "shift from free Hacac's O bonded to H and C, in eV", "methods_and_checks": ["Plane-wave PAW DFT in VASP 6.6.1, as the difference of total energies with and without a core hole, corrected on a surface for the hole's periodic images. Each functional takes the same structure, which r²SCAN+rVV10 in our DFT code relaxed, mostly from a learned potential's proposal. Each element's binding energies are tied to one measured line, so the functionals' agreement on their size shows little, and it's their changes between members that test them. The runs have a frozen core, and on our test molecules r²SCAN's 2p shifts of Al, Si, P and S were on average 6 to 7% larger than all-electron PySCF's, by up to 0.6 eV, and some metals' were off by as large a share or more. A small shift whose initial- and final-state parts nearly cancel can be off by a larger one. A member with unlike atoms of an element gives the sort that its note names. Unless the quantity names an element, that atom can be of another element from one member to the next, as the one that binds comes first. Outside metals each face has its own zero, its vacuum level, so a change of binding energy between faces includes that of their potentials, and spectra wouldn't show it as it stands. Members can differ in their site and coverage, and their own records have the known errors."], "members": [{"member": "bare α-Al₂O₃(1-102)", "note": "1s of O in Hacac, bonded to H and C, and to Al of the surface; counted from free Hacac's O bonded to H and C", "r²SCAN": 1.27, "HSE06": 1.31, "PBEsol": 1.15}, {"member": "hydroxylated α-Al₂O₃(1-102), with 4.1 terminal OH and 4.1 bridging OH per nm²", "note": "1s of O in Hacac, bonded to H and C; counted from free Hacac's O bonded to H and C", "r²SCAN": -0.43, "HSE06": -0.42, "PBEsol": -0.54}], "agreement": {"margin": 0.1, "all methods": {"on_each_member's_sign": {"agree": 2, "disagree": 0}, "on_each_pair's_order": {"agree": 1, "disagree": 0}}, "HSE06 against r²SCAN": {"on_each_member's_sign": {"agree": 2, "disagree": 0}, "on_each_pair's_order": {"agree": 1, "disagree": 0}, "mean_difference": 0.025, "mean_absolute_difference_as_percent_of_the_mean_size": 2.9, "mean_absolute_difference_in_changes_between_members_as_percent_of_their_mean_size": 1.8}, "PBEsol against r²SCAN": {"on_each_member's_sign": {"agree": 2, "disagree": 0}, "on_each_pair's_order": {"agree": 1, "disagree": 0}, "mean_difference": -0.115, "mean_absolute_difference_as_percent_of_the_mean_size": 13.5, "mean_absolute_difference_in_changes_between_members_as_percent_of_their_mean_size": 0.6}}}, {"quantity": "shift from free Hacac's C bonded to 3 H and C, in eV", "methods_and_checks": ["Plane-wave PAW DFT in VASP 6.6.1, as the difference of total energies with and without a core hole, corrected on a surface for the hole's periodic images. Each functional takes the same structure, which r²SCAN+rVV10 in our DFT code relaxed, mostly from a learned potential's proposal. Each element's binding energies are tied to one measured line, so the functionals' agreement on their size shows little, and it's their changes between members that test them. The runs have a frozen core, and on our test molecules r²SCAN's 2p shifts of Al, Si, P and S were on average 6 to 7% larger than all-electron PySCF's, by up to 0.6 eV, and some metals' were off by as large a share or more. A small shift whose initial- and final-state parts nearly cancel can be off by a larger one. A member with unlike atoms of an element gives the sort that its note names. Unless the quantity names an element, that atom can be of another element from one member to the next, as the one that binds comes first. Outside metals each face has its own zero, its vacuum level, so a change of binding energy between faces includes that of their potentials, and spectra wouldn't show it as it stands. Members can differ in their site and coverage, and their own records have the known errors."], "members": [{"member": "bare α-Al₂O₃(1-102)", "note": "1s of C in Hacac, bonded to 3 H and C; counted from free Hacac's C bonded to 3 H and C (the one at 291.21 eV in r²SCAN, 1.49 Å from its heavy neighbour). Of its like atoms that share a line, only the one with the hole gives the shift. They differ in the gas, so a step to another member can include a change of atom.", "r²SCAN": 0.15, "HSE06": 0.17, "PBEsol": 0.06}, {"member": "hydroxylated α-Al₂O₃(1-102), with 4.1 terminal OH and 4.1 bridging OH per nm²", "note": "1s of C in Hacac, bonded to 3 H and C; the mean of 1 at -0.71 and 1 at -0.27 in r²SCAN; counted from free Hacac's C bonded to 3 H and C (the one at 290.88 eV in r²SCAN, 1.50 Å from its heavy neighbour) and free Hacac's C bonded to 3 H and C (the one at 291.21 eV in r²SCAN, 1.49 Å from its heavy neighbour)", "r²SCAN": -0.49, "HSE06": -0.47, "PBEsol": -0.59}], "agreement": {"margin": 0.1, "all methods": {"on_each_member's_sign": {"agree": 1, "disagree": 0, "too_close_to_tell": 1}, "on_each_pair's_order": {"agree": 1, "disagree": 0}}, "HSE06 against r²SCAN": {"on_each_member's_sign": {"agree": 2, "disagree": 0}, "on_each_pair's_order": {"agree": 1, "disagree": 0}, "mean_difference": 0.02, "mean_absolute_difference_as_percent_of_the_mean_size": 6.3, "mean_absolute_difference_in_changes_between_members_as_percent_of_their_mean_size": 0.0}, "PBEsol against r²SCAN": {"on_each_member's_sign": {"agree": 1, "disagree": 0, "too_close_to_tell": 1}, "on_each_pair's_order": {"agree": 1, "disagree": 0}, "mean_difference": -0.095, "mean_absolute_difference_as_percent_of_the_mean_size": 29.7, "mean_absolute_difference_in_changes_between_members_as_percent_of_their_mean_size": 1.6}}}, {"quantity": "shift from free Hacac's C bonded to H and 2 C, in eV", "methods_and_checks": ["Plane-wave PAW DFT in VASP 6.6.1, as the difference of total energies with and without a core hole, corrected on a surface for the hole's periodic images. Each functional takes the same structure, which r²SCAN+rVV10 in our DFT code relaxed, mostly from a learned potential's proposal. Each element's binding energies are tied to one measured line, so the functionals' agreement on their size shows little, and it's their changes between members that test them. The runs have a frozen core, and on our test molecules r²SCAN's 2p shifts of Al, Si, P and S were on average 6 to 7% larger than all-electron PySCF's, by up to 0.6 eV, and some metals' were off by as large a share or more. A small shift whose initial- and final-state parts nearly cancel can be off by a larger one. A member with unlike atoms of an element gives the sort that its note names. Unless the quantity names an element, that atom can be of another element from one member to the next, as the one that binds comes first. Outside metals each face has its own zero, its vacuum level, so a change of binding energy between faces includes that of their potentials, and spectra wouldn't show it as it stands. Members can differ in their site and coverage, and their own records have the known errors."], "members": [{"member": "bare α-Al₂O₃(1-102)", "note": "1s of C in Hacac, bonded to H and 2 C; counted from free Hacac's C bonded to H and 2 C", "r²SCAN": 0.72, "HSE06": 0.77, "PBEsol": 0.61}, {"member": "hydroxylated α-Al₂O₃(1-102), with 4.1 terminal OH and 4.1 bridging OH per nm²", "note": "1s of C in Hacac, bonded to H and 2 C; counted from free Hacac's C bonded to H and 2 C", "r²SCAN": -0.3, "HSE06": -0.27, "PBEsol": -0.4}], "agreement": {"margin": 0.1, "all methods": {"on_each_member's_sign": {"agree": 2, "disagree": 0}, "on_each_pair's_order": {"agree": 1, "disagree": 0}}, "HSE06 against r²SCAN": {"on_each_member's_sign": {"agree": 2, "disagree": 0}, "on_each_pair's_order": {"agree": 1, "disagree": 0}, "mean_difference": 0.04, "mean_absolute_difference_as_percent_of_the_mean_size": 7.8, "mean_absolute_difference_in_changes_between_members_as_percent_of_their_mean_size": 2.0}, "PBEsol against r²SCAN": {"on_each_member's_sign": {"agree": 2, "disagree": 0}, "on_each_pair's_order": {"agree": 1, "disagree": 0}, "mean_difference": -0.105, "mean_absolute_difference_as_percent_of_the_mean_size": 20.6, "mean_absolute_difference_in_changes_between_members_as_percent_of_their_mean_size": 1.0}}}, {"quantity": "shift from the substrate's own line, of a surface atom that the species has changed, in eV", "methods_and_checks": ["Plane-wave PAW DFT in VASP 6.6.1, as the difference of total energies with and without a core hole, corrected on a surface for the hole's periodic images. Each functional takes the same structure, which r²SCAN+rVV10 in our DFT code relaxed, mostly from a learned potential's proposal. Each element's binding energies are tied to one measured line, so the functionals' agreement on their size shows little, and it's their changes between members that test them. The runs have a frozen core, and on our test molecules r²SCAN's 2p shifts of Al, Si, P and S were on average 6 to 7% larger than all-electron PySCF's, by up to 0.6 eV, and some metals' were off by as large a share or more. A small shift whose initial- and final-state parts nearly cancel can be off by a larger one. A member with unlike atoms of an element gives the sort that its note names. Unless the quantity names an element, that atom can be of another element from one member to the next, as the one that binds comes first. Outside metals each face has its own zero, its vacuum level, so a change of binding energy between faces includes that of their potentials, and spectra wouldn't show it as it stands. Members can differ in their site and coverage, and their own records have the known errors."], "members": [{"member": "bare α-Al₂O₃(1-102)", "note": "2p3/2 of surface Al bonded to 5 O, and to O of the species", "r²SCAN": 0.15, "HSE06": 0.19, "PBEsol": 0.16}, {"member": "hydroxylated α-Al₂O₃(1-102), with 4.1 terminal OH and 4.1 bridging OH per nm²", "note": "2p3/2 of surface Al bonded to 5 O, and to O of the species", "r²SCAN": 0.1, "HSE06": 0.13, "PBEsol": 0.1}], "agreement": {"margin": 0.1, "all methods": {"on_each_member's_sign": {"agree": 1, "disagree": 0, "too_close_to_tell": 1}, "on_each_pair's_order": {"agree": 0, "disagree": 0, "too_close_to_tell": 1}}, "HSE06 against r²SCAN": {"on_each_member's_sign": {"agree": 1, "disagree": 0, "too_close_to_tell": 1}, "on_each_pair's_order": {"agree": 0, "disagree": 0, "too_close_to_tell": 1}, "mean_difference": 0.035, "mean_absolute_difference_as_percent_of_the_mean_size": 28.0, "mean_absolute_difference_in_changes_between_members_as_percent_of_their_mean_size": null}, "PBEsol against r²SCAN": {"on_each_member's_sign": {"agree": 1, "disagree": 0, "too_close_to_tell": 1}, "on_each_pair's_order": {"agree": 0, "disagree": 0, "too_close_to_tell": 1}, "mean_difference": 0.005, "mean_absolute_difference_as_percent_of_the_mean_size": 4.0, "mean_absolute_difference_in_changes_between_members_as_percent_of_their_mean_size": null}}}]}